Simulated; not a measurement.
{"formula": "PdPtZn", "space_group": "Cm", "property": "electric field gradients and quadrupole couplings", "method": {"name": "r²SCAN", "program": "our DFT code", "known_error": "These runs use's own PAW data, which differ from the ground state's."}, "notes": ["The gradients are for atoms at rest. Vzz is the tensor's principal value of largest size. A coupling is the size of eQVzz/h, for the isotope's tabulated quadrupole moment Q (Stone, IAEA, INDC(NDS)-0833, 2021). A site's number counts its element's sites in the structure's order.", "Spin–orbit coupling is left out, which can move the gradients at and beside Pt. In our tests it moved some heavy elements' by next to nothing, and Bi's in Bi₂Se₃ by over half."], "caution": "Some of these results are doubtful; see the notes after them.", "structure": {"cell": {"a": 13.608, "b": 2.831, "c": 4.622, "beta": 103.31}, "sites": [["Pd", "2a", 0, 0, 0], ["Pd", "2a", 0.3216, 0, 0.0356], ["Pt", "2a", 0.1441, 0, 0.5697], ["Pt", "2a", 0.8226, 0, 0.541], ["Zn", "2a", 0.4804, 0, 0.4917], ["Zn", "2a", 0.663, 0, 0.0782]], "relaxed_in": "r²SCAN", "starting_structure": "a calculated one from the Alexandria database"}, "values": {"sites": {"Pd1": {"Vzz_1e21_V_per_m2": 2.11, "asymmetry": 0.35, "isotope": "105Pd", "quadrupole_coupling_size_MHz": 33.7, "highest_NQR_line_MHz": 9.87}, "Pd2": {"Vzz_1e21_V_per_m2": 2.93, "asymmetry": 0.24, "isotope": "105Pd", "quadrupole_coupling_size_MHz": 46.7, "highest_NQR_line_MHz": 13.8}, "Pt1": {"Vzz_1e21_V_per_m2": 8.71, "asymmetry": 0.97, "Vzz_axis": "at 77° to its shortest bond (to Zn)"}, "Pt2": {"Vzz_1e21_V_per_m2": 2.58, "asymmetry": 0.37, "Vzz_axis": "at 46° to its shortest bond (to Zn)"}, "Zn1": {"Vzz_1e21_V_per_m2": -4.04, "asymmetry": 0.27, "isotope": "67Zn", "quadrupole_coupling_size_MHz": 11.9, "highest_NQR_line_MHz": 3.53}, "Zn2": {"Vzz_1e21_V_per_m2": 1.95, "asymmetry": 0.2, "isotope": "67Zn", "quadrupole_coupling_size_MHz": 5.75, "highest_NQR_line_MHz": 1.71}}}, "ground_state": {"method": "r²SCAN", "program": "our DFT code", "energy_above_hull_meV_per_atom": 14, "magnetic_order": "none"}, "notes_on_the_results": {"notes": ["At Pt2, a coarser mesh of k-points changes the gradient by 16%.", "By Löwdin's projections in our DFT code, Pt1's d orbitals hold 9.27 electrons, and dxy + dx²−y² − (dxz + dyz)/2 − dz² is −0.05, with z along the axis of Vzz; Pt2's d orbitals hold 9.14 electrons, and dxy + dx²−y² − (dxz + dyz)/2 − dz² is −0.10, with z along the axis of Vzz. These counts move charge from anions to cations, so they compare only between sites with like neighbours, and to about 0.03 electron. A positive imbalance makes Vzz more positive, but uneven p orbitals, which aren't counted, often outweigh it.", "The gradient at Pd1, Pd2, Pt1 and Pt2 is what is left of large parts that cancel. In our repeats of gradients over 0.3 × 10²¹ V/m² that passed our other checks, our DFT code's and VASP's sizes differed by over a quarter at 3 of 36 sites of Pd.", "At Pd1, Pd2, Zn1 and Zn2, a coarser mesh of k-points may change the gradient by up to a quarter, or by 0.04 × 10²¹ V/m² where it is small.", "We haven't compared a gradient at Pt1 and Pt2 with measurement, so the known error doesn't cover it.", "Where the asymmetry is near 1, Vzz's sign and axis say little.", "The remaining notes are on the crystal's structure and ground state.", "Another structure of this formula, one from OQMD in space group Pm, lies 6 meV per atom below the crystal."]}, "run_times": {"this_property": ["Our DFT code, r²SCAN single point with electric field gradients (6 atoms, 4,500 k-points): 39 s on 16 vCPUs (Intel Xeon).", "Our DFT code, r²SCAN single point with electric field gradients on a coarser k-mesh as a check (6 atoms, 2,304 k-points): 2.2 min on 4 vCPUs (Intel Xeon).", "Our DFT code, r²SCAN single point (6 atoms, 972 k-points): 2.0 min on 4 vCPUs (Intel Xeon).", "Together these used 27 vCPU-minutes."]}}